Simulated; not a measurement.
{"formula": "AgCuGeSe3", "space_group": "Cc", "property": "spontaneous polarisation and its reversal", "method": {"name": "r²SCAN, by the Berry phase along a path from a relaxed non-polar structure, at 0 K", "program": "The DFT code, with our own scripts for that structure, the path, the branch and the barrier", "known_error": "The error of these figures isn't known, since our tests against measurement counted no such run."}, "notes": ["Of six far references that were found, DFT was given only the one that a learned potential, PET-OMat, chose after relaxing each itself. No value here is the potential's.", "References were sought only in the crystal's primitive cell. An antipolar order that needs a larger cell wasn't tried, and could lie far lower, even below the crystal.", "The search can miss a real ferroelectric, as in our tests it did NaNO₂, which reverses by turning its groups.", "The remaining notes are on the crystal's structure and ground state.", "r²SCAN puts Cu's and Ag's filled d levels too high, so such a compound's gap is typically 0.6 to 1.1 eV too narrow, and can close."], "caution": "Some of these results are doubtful; see the notes after them.", "structure": {"cell": {"a": 7.029, "b": 12.172, "c": 7.079, "beta": 111.36}, "sites": [["Ag", "4a", 0, 0.2505, 0], ["Cu", "4a", -0.0023, 0.0849, 0.4864], ["Ge", "4a", 0.0222, 0.417, 0.5151], ["Se", "4a", 0.3703, 0.0724, 0.6349], ["Se", "4a", 0.3823, 0.4305, 0.6252], ["Se", "4a", 0.4028, 0.2474, 0.103]], "relaxed_in": "r²SCAN", "starting_structure": "a calculated one from the Materials Project"}, "values": {"spontaneous_polarisation_μC_per_cm2": null, "switching_barrier_upper_bound_meV_per_atom": null, "polar_well_depth_upper_bound_meV_per_atom": null, "ideal_switching_field_upper_bound_MV_per_cm": null}, "ground_state": {"method": "r²SCAN", "program": "dft", "energy_above_hull_meV_per_atom": 20, "magnetic_order": "none"}, "notes_on_the_results": {"notes": ["This run failed a check, so its figures are only in these notes, as calculated, and aren't given as values. In r²SCAN the crystal's own gap is only 0.09 eV, under our limit of 0.15 eV, below which a Berry phase may not be converged. The route that was found is so long and so high that it says little of the crystal's own polarisation.", "The polarisation came out as 61.1 μC/cm², along [−1 0 −0.9]. The polarisation is the change from the reference, a non-polar structure halfway to the reversed crystal, on the one branch that the Berry phase follows over 11 points of a path from there to the crystal, which are interpolated and not relaxed. It is the charge that this route carries, and one that moves other atoms, or turns whole molecules, can give another size or the opposite sign.", "Relaxed with its symmetry held, the reference has space group P-1, and came out 74.9 meV per atom above the crystal.", "With its own axes and origin, it has a = 6.888 Å, b = 7.094 Å, c = 7.47 Å, alpha = 65.07°, beta = 63.91° and gamma = 61.5°, with Ag at 2i (0.0496, 0.4196, 0.288), Cu at 2i (0.3584, 0.6912, 0.4215), Ge at 2i (0.2666, 0.8802, 0.8354), Se at 2i (0.0836, 0.7981, 0.2256), Se at 2i (0.3052, 0.5508, 0.7867) and Se at 2i (0.3995, 0.052, 0.2638).", "From the reference to the crystal, the crystal's sites move along the polarisation by Ag +1.02, Cu +1.08, Ge +0.87, Se1 −0.02, Se2 −0.11 and Se3 +0.13 Å, measured from the mean of the Se atoms. The largest shift in any direction is 2.24 Å, of Cu.", "Barrier to reversal: at most 439 meV per atom, at 38% of the way from the crystal to the reference. The points between the two are interpolated and not relaxed, so the hump may be far smaller or absent on a better path, and another route could be easier. Without the hump, the barrier would be the reference's own height.", "Ideal switching field: at most 228 MV/cm, from the path's steepest slope of the energy against the polarisation, with the whole crystal turning over at once. Real crystals switch at far lower fields, by moving the walls between domains, if they don't break down first.", "The path has a gap at every point that was calculated, and the reference's is 0.30 eV.", "The search found only far references, which take a large shear, or a shift of over 1.2 Å for some atom or 0.56 Å as a root mean square. A real crystal may well not switch by so long a route.", "A path with a barrier of over 300 meV per atom doesn't show that a field could reverse the crystal."]}, "run_times": {"this_property": ["The learned potential PET-OMat, screening of polarisation-switching paths (12 atoms, 6 paths): 25 s on 4 vCPUs (Intel Xeon).", "r²SCAN relaxation, 2 runs (12 atoms): 25 s (80 k-points, 4 steps) and 57 s (4×4×4 k-mesh, 19 steps) on 16 vCPUs (Intel Xeon).", "r²SCAN single point (12 atoms, 168 k-points): 35 s on 16 vCPUs (Intel Xeon).", "r²SCAN single point with band energies, 2 runs (12 atoms, 100 k-points): 13 s (bands at 29 k-points) and 37 s (bands at 259 k-points) on 16 vCPUs (Intel Xeon).", "r²SCAN single point with Berry-phase polarisation, 10 runs (12 atoms, 5×5×5 k-mesh): 15 to 41 s each on 16 vCPUs, summing to 4.4 min.", "r²SCAN single point with Berry-phase polarisation (12 atoms, 5×5×5 k-mesh): 73 s on 4 vCPUs (Intel Xeon).", "Together these used 2.0 vCPU-hours."]}}